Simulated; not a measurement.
{"formula": "LiSrFeF6", "space_group": "P2_1/c", "property": "Raman spectrum", "method": {"name": "harmonic modes at Γ, from force constants by displacements in r²SCAN+U, and Raman tensors by perturbation theory in PBEsol, with Placzek's formula for a powder's areas at 532 nm and 300 K, off resonance", "program": "The DFT code, with our own scripts for the modes, their symmetries and their areas", "known_error": "In our tests on 11 magnets with a gap, ten of them with a U, half of 62 measured Raman lines were met within 1.2%, and nine in ten within 3.8%."}, "notes": ["Strongest means of largest area. Widths aren't calculated, and a narrow line may stand taller.", "At third order the DFT code takes a magnet only in a GGA without a U, whose gap is usually far too narrow, and the response may then be several times too large. So the lines' areas, the permittivity and any longitudinal frequency are unsettled, and nothing that rests on them counts as a value.", "Only a few kinds of bond are examined in naming a mode's motion, so it may also stretch others.", "Scattering by magnons is left out.", "The remaining notes are on the crystal's structure and ground state.", "In our tests on five chlorides and bromides, the gap in r²SCAN with a U was up to 1.5 eV too narrow. We have tested no fluoride, whose gap may be several eV too narrow.", "r²SCAN+U can choose the wrong magnetic order, or give one to a crystal that really has none."], "caution": "Some of these results are doubtful; see the notes after them.", "structure": {"cell": {"a": 5.306, "b": 8.696, "c": 10.228, "beta": 92.68}, "sites": [["Li", "4e", 0.2039, 0.0814, 0.2598], ["Sr", "4e", 0.2504, 0.7005, 0.5029], ["Fe", "4e", 0.2932, 0.0828, 0.7399], ["F", "4e", 0.0247, 0.0406, 0.8632], ["F", "4e", 0.11, 0.2331, 0.6393], ["F", "4e", 0.1293, 0.5861, 0.148], ["F", "4e", 0.3834, 0.2421, 0.3519], ["F", "4e", 0.4053, 0.5939, 0.8566], ["F", "4e", 0.5125, 0.5371, 0.363]], "relaxed_in": "r²SCAN+U (U = 2.5 eV on Fe)", "starting_structure": "a calculated one from the Materials Project"}, "values": {"lines_allowed_by_symmetry": 54, "strongest_line_cm-1": null, "strongest_line_percent_of_area": null, "strongest_line_efficiency_1e-9_per_cm_per_sr": null, "total_efficiency_1e-9_per_cm_per_sr": null, "lines": [{"frequency_cm-1": 68, "symmetry": "Ag", "area_percent_of_strongest": null, "kinetic_energy_and_motion": "F 49%, Sr 24%, Fe 24%; shifts FeF₆ groups"}, {"frequency_cm-1": 73, "symmetry": "Ag", "area_percent_of_strongest": null, "kinetic_energy_and_motion": "Sr 42%, F 34%, Fe 24%"}, {"frequency_cm-1": 79, "symmetry": "Bg", "area_percent_of_strongest": null, "kinetic_energy_and_motion": "F 64%, Fe 24%; shifts FeF₆ groups"}, {"frequency_cm-1": 83, "symmetry": "Ag", "area_percent_of_strongest": null, "kinetic_energy_and_motion": "F 53%, Sr 27%, Fe 18%"}, {"frequency_cm-1": 83, "symmetry": "Bg", "area_percent_of_strongest": null, "kinetic_energy_and_motion": "F 55%, Sr 35%"}, {"frequency_cm-1": 94, "symmetry": "Ag", "area_percent_of_strongest": null, "kinetic_energy_and_motion": "F 80%"}, {"frequency_cm-1": 104, "symmetry": "Bg", "area_percent_of_strongest": null, "kinetic_energy_and_motion": "F 65%, Sr 19%"}, {"frequency_cm-1": 105, "symmetry": "Ag", "area_percent_of_strongest": null, "kinetic_energy_and_motion": "F 68%, Sr 21%"}, {"frequency_cm-1": 114, "symmetry": "Bg", "area_percent_of_strongest": null, "kinetic_energy_and_motion": "F 48%, Sr 34%, Fe 17%"}, {"frequency_cm-1": 119, "symmetry": "Bg", "area_percent_of_strongest": null, "kinetic_energy_and_motion": "F 57%, Sr 33%"}, {"frequency_cm-1": 120, "symmetry": "Ag", "area_percent_of_strongest": null, "kinetic_energy_and_motion": "F 78%, Sr 18%"}, {"frequency_cm-1": 124, "symmetry": "Ag", "area_percent_of_strongest": null, "kinetic_energy_and_motion": "Sr 72%, F 23%"}, {"frequency_cm-1": 133, "symmetry": "Bg", "area_percent_of_strongest": null, "kinetic_energy_and_motion": "Sr 70%, F 26%"}, {"frequency_cm-1": 154, "symmetry": "Bg", "area_percent_of_strongest": null, "kinetic_energy_and_motion": "F 72%, Sr 23%"}, {"frequency_cm-1": 162, "symmetry": "Ag", "area_percent_of_strongest": null, "kinetic_energy_and_motion": "F 61%, Sr 27%"}, {"frequency_cm-1": 163, "symmetry": "Bg", "area_percent_of_strongest": null, "kinetic_energy_and_motion": "F 57%, Fe 23%, Sr 18%"}, {"frequency_cm-1": 179, "symmetry": "Ag", "area_percent_of_strongest": null, "kinetic_energy_and_motion": "F 74%; bends FeF₆ groups"}, {"frequency_cm-1": 188, "symmetry": "Bg", "area_percent_of_strongest": null, "kinetic_energy_and_motion": "F 77%, Sr 16%; bends FeF₆ groups"}, {"frequency_cm-1": 195, "symmetry": "Bg", "area_percent_of_strongest": null, "kinetic_energy_and_motion": "F 45%, Fe 23%, Li 21%"}, {"frequency_cm-1": 198, "symmetry": "Bg", "area_percent_of_strongest": null, "kinetic_energy_and_motion": "F 70%, Fe 17%"}, {"frequency_cm-1": 198, "symmetry": "Ag", "area_percent_of_strongest": null, "kinetic_energy_and_motion": "F 90%; bends FeF₆ groups"}, {"frequency_cm-1": 204, "symmetry": "Ag", "area_percent_of_strongest": null, "kinetic_energy_and_motion": "F 88%; bends FeF₆ groups"}, {"frequency_cm-1": 209, "symmetry": "Bg", "area_percent_of_strongest": null, "kinetic_energy_and_motion": "F 91%"}, {"frequency_cm-1": 215, "symmetry": "Ag", "area_percent_of_strongest": null, "kinetic_energy_and_motion": "F 78%, Sr 17%"}, {"frequency_cm-1": 229, "symmetry": "Bg", "area_percent_of_strongest": null, "kinetic_energy_and_motion": "F 72%, Li 16%"}, {"frequency_cm-1": 230, "symmetry": "Ag", "area_percent_of_strongest": null, "kinetic_energy_and_motion": "Li 47%, F 44%"}, {"frequency_cm-1": 239, "symmetry": "Bg", "area_percent_of_strongest": null, "kinetic_energy_and_motion": "F 85%; bends FeF₆ groups"}, {"frequency_cm-1": 252, "symmetry": "Ag", "area_percent_of_strongest": null, "kinetic_energy_and_motion": "F 68%, Fe 20%; bends FeF₆ groups"}, {"frequency_cm-1": 263, "symmetry": "Ag", "area_percent_of_strongest": null, "kinetic_energy_and_motion": "F 81%; bends FeF₆ groups"}, {"frequency_cm-1": 268, "symmetry": "Bg", "area_percent_of_strongest": null, "kinetic_energy_and_motion": "F 87%; bends FeF₆ groups"}, {"frequency_cm-1": 277, "symmetry": "Ag", "area_percent_of_strongest": null, "kinetic_energy_and_motion": "F 56%, Li 24%; bends FeF₆ groups"}, {"frequency_cm-1": 280, "symmetry": "Bg", "area_percent_of_strongest": null, "kinetic_energy_and_motion": "F 76%, Li 22%; bends FeF₆ groups"}, {"frequency_cm-1": 298, "symmetry": "Ag", "area_percent_of_strongest": null, "kinetic_energy_and_motion": "F 77%; bends FeF₆ groups"}, {"frequency_cm-1": 299, "symmetry": "Bg", "area_percent_of_strongest": null, "kinetic_energy_and_motion": "F 59%, Li 31%; bends FeF₆ groups"}, {"frequency_cm-1": 325, "symmetry": "Ag", "area_percent_of_strongest": null, "kinetic_energy_and_motion": "F 74%; bends FeF₆ groups"}, {"frequency_cm-1": 330, "symmetry": "Bg", "area_percent_of_strongest": null, "kinetic_energy_and_motion": "F 81%, Li 17%"}, {"frequency_cm-1": 347, "symmetry": "Bg", "area_percent_of_strongest": null, "kinetic_energy_and_motion": "F 53%, Li 38%"}, {"frequency_cm-1": 353, "symmetry": "Ag", "area_percent_of_strongest": null, "kinetic_energy_and_motion": "F 65%, Li 26%"}, {"frequency_cm-1": 358, "symmetry": "Ag", "area_percent_of_strongest": null, "kinetic_energy_and_motion": "F 66%, Li 25%; bends FeF₆ groups"}, {"frequency_cm-1": 365, "symmetry": "Bg", "area_percent_of_strongest": null, "kinetic_energy_and_motion": "F 92%; bends FeF₆ groups"}, {"frequency_cm-1": 378, "symmetry": "Ag", "area_percent_of_strongest": null, "kinetic_energy_and_motion": "F 90%; stretches Fe–F antisymmetrically"}, {"frequency_cm-1": 387, "symmetry": "Bg", "area_percent_of_strongest": null, "kinetic_energy_and_motion": "F 86%"}, {"frequency_cm-1": 393, "symmetry": "Bg", "area_percent_of_strongest": null, "kinetic_energy_and_motion": "F 78%, Li 20%; stretches Fe–F antisymmetrically"}, {"frequency_cm-1": 395, "symmetry": "Ag", "area_percent_of_strongest": null, "kinetic_energy_and_motion": "F 84%; stretches Fe–F antisymmetrically"}, {"frequency_cm-1": 441, "symmetry": "Ag", "area_percent_of_strongest": null, "kinetic_energy_and_motion": "Li 57%, F 42%"}, {"frequency_cm-1": 451, "symmetry": "Bg", "area_percent_of_strongest": null, "kinetic_energy_and_motion": "Li 60%, F 38%"}, {"frequency_cm-1": 468, "symmetry": "Ag", "area_percent_of_strongest": null, "kinetic_energy_and_motion": "F 63%, Fe 30%; stretches Fe–F antisymmetrically"}, {"frequency_cm-1": 479, "symmetry": "Bg", "area_percent_of_strongest": null, "kinetic_energy_and_motion": "F 65%, Fe 29%; stretches Fe–F antisymmetrically"}, {"frequency_cm-1": 485, "symmetry": "Ag", "area_percent_of_strongest": null, "kinetic_energy_and_motion": "F 66%, Fe 22%; stretches Fe–F antisymmetrically"}, {"frequency_cm-1": 494, "symmetry": "Ag", "area_percent_of_strongest": null, "kinetic_energy_and_motion": "F 55%, Fe 30%; stretches Fe–F antisymmetrically"}, {"frequency_cm-1": 511, "symmetry": "Bg", "area_percent_of_strongest": null, "kinetic_energy_and_motion": "F 56%, Fe 31%; stretches Fe–F antisymmetrically"}, {"frequency_cm-1": 537, "symmetry": "Bg", "area_percent_of_strongest": null, "kinetic_energy_and_motion": "F 85%; stretches Fe–F"}, {"frequency_cm-1": 541, "symmetry": "Ag", "area_percent_of_strongest": null, "kinetic_energy_and_motion": "F 94%; stretches Fe–F"}, {"frequency_cm-1": 599, "symmetry": "Bg", "area_percent_of_strongest": null, "kinetic_energy_and_motion": "F 61%, Fe 25%; stretches Fe–F antisymmetrically"}], "optical_modes_by_where_symmetry_allows_them": {"Raman": "27Ag + 27Bg", "infrared": "26Au + 25Bu"}, "mean_electronic_permittivity_in_PBEsol": null}, "ground_state": {"method": "r²SCAN+U", "program": "dft", "energy_above_hull_meV_per_atom": 0, "magnetic_order": "antiferromagnetic", "kind_of_order_is_decided_in_this_method": false}, "notes_on_the_results": {"notes": ["By the unsettled areas, the line of largest area, at 541 cm⁻¹ and of symmetry Ag, has an efficiency of 65.1 × 10⁻⁹ per cm and steradian, and 33% of the area of all the lines. Together, they have 195 × 10⁻⁹ per cm and steradian.", "In the vibration at 541 cm⁻¹, with the largest move of an atom taken as 0.1 Å, the first-order changes of length include +0.01 to +0.12 Å for Fe–F (1.90 to 1.98 Å long, and changing most at 1.90), −0.02 to +0.02 Å for Li–F (1.91 to 2.08 Å long) and −0.09 to 0.00 Å for Sr–F (2.42 to 2.78 Å long, and changing most at 2.42).", "For the three strongest lines by the unsettled areas, the sites with at least 15% of the kinetic energy are: F2 (50%) in the Ag line at 541 cm⁻¹; Li (31%), F6 (19%) and F1 (15%) in the Bg line at 299 cm⁻¹; Fe (22%), F3 (17%), F1 (17%) and F2 (15%) in the Ag line at 485 cm⁻¹. An element's sites are numbered in the structure's order.", "With a least direct gap of only 1.63 eV in PBEsol, the Raman strengths are rough, and in our test a gap of 1.2 eV gave ZnO the wrong strongest line. They grow fast as a gap narrows, so any error in the gap shows in them, and a laser of 2.33 eV that is near the real gap, or above it, gives other strengths, by resonance.", "A separate calculation of its harmonic spectrum, by frozen waves, found no imaginary mode at its own wavevectors.", "The remaining notes are on the crystal's structure and ground state.", "The magnetic order is undecided, since the lowest states are too close to rank with confidence."]}, "run_times": {"this_property": ["r²SCAN+U finite-difference Γ-point phonons with their ground state (36 atoms, 24 k-points, spin-polarised): 42 min on 16 vCPUs (Intel Xeon).", "PBEsol single point (36 atoms, 24 k-points, spin-polarised): 41 s on 4 vCPUs (Intel Xeon).", "PBEsol single point (36 atoms, 90 k-points, spin-polarised): 59 s on 16 vCPUs (Intel Xeon).", "PBEsol DFPT Raman tensors and χ⁽²⁾ with their ground state (36 atoms, 45 k-points, 96-point k-mesh for the field's response in a reduced basis, spin-polarised): 96 min on 16 vCPUs (Intel Xeon).", "PBEsol single point with band energies, 2 runs (36 atoms, 90 k-points, spin-polarised): 91 s (bands at 46 k-points) and 2.4 min (bands at 75 k-points) on 16 vCPUs (Intel Xeon).", "Together these used 38 vCPU-hours."]}}